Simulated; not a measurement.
{"formula": "MgMnIrO6", "space_group": "P-31c", "property": "altermagnetism and spin splitting", "method": {"name": "r²SCAN+U (U = 1.7 eV on Mn)", "program": "dft", "known_error": "Its classing of a given order agreed with a second analysis for all 137 antiferromagnets in our tests, so it is as sure as the calculated order and structure."}, "notes": ["These values belong to the calculated collinear order, which may well not be the real one, and another order would have others.", "The values leave out spin–orbit coupling.", "The remaining notes are on the crystal's structure and ground state.", "A non-collinear magnetic order, of which none was calculated, may be lower.", "The magnetic orders were compared without spin–orbit coupling, which is strong on Ir, and can change which is lowest.", "r²SCAN+U can choose the wrong magnetic order, or give one to a crystal that really has none."], "caution": "The crystal's structure or ground state is in some doubt; see the notes after the results.", "structure": {"cell": {"a": 4.924, "c": 8.412}, "sites": [["Mg", "2c", "1/3", "2/3", 0.25], ["Mn", "2b", 0, 0, 0], ["Ir", "2d", "2/3", "1/3", 0.25], ["O", "12i", 0.0143, 0.3364, 0.6223]], "relaxed_in": "r²SCAN+U (U = 1.7 eV on Mn)", "starting_structure": "a calculated one from the Alexandria database"}, "values": {"is_altermagnet": false, "largest_spin_moment_within_a_sphere_μB": 2.62, "best_other_order_less_best_altermagnet_meV_per_magnetic_atom": -22}, "ground_state": {"method": "r²SCAN+U", "program": "dft", "energy_above_hull_meV_per_atom": 152, "magnetic_order": "antiferromagnetic"}, "notes_on_the_results": {"notes": ["In the calculated order, spins are opposed in 2/3 of the Ir–Mn pairs at 3.54 Å and in none of the Mn–Mn pairs at 4.21 Å. The real crystal's pattern can be another.", "It isn't an altermagnet, since a translation takes one spin's atoms to the other's, which makes the two spins' bands the same at every k-point. Of the orders that were searched, the best altermagnet lies 22 meV per Mn or Ir atom higher. That compares the best order of each sort on the structure and k-points of the search's rougher runs, and so leaves out what each gains by relaxing.", "The remaining notes are on the crystal's structure and ground state.", "In its magnetic order, a distortion shifts atoms by up to 0.01 Å, which is averaged out in the structure that is given.", "The crystal comes out as a metal with its U, which suits insulators: a U favours moments, and an order of charges or orbitals that would open a gap can be missed.", "Spin–orbit coupling takes the ground state's density of states at the Fermi level from 0.14 to 0.26 per eV per atom."]}}